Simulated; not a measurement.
{"formula": "Zr3PbO", "space_group": "Cmcm", "property": "orbital make-up of the electronic states", "method": {"name": "r²SCAN, with Löwdin's projections of the states", "program": "our DFT code", "known_error": "In our tests on 61 crystals, our DFT code and VASP agreed within 0.05 eV on a centre and 1 point on a share nine times in ten, but another choice of orbitals often changes a share by 10 to 60% of itself, and typically moves a centre by 0.1 eV, or by 0.3 for an early metal's d and 0.7 for a metal's p."}, "notes": ["Our DFT code projects the states on free atoms' orbitals, made orthogonal by Löwdin's method, and our own script averages over energy, so counts and shares are approximate.", "A shell's centre is the mean energy of the middle 80% of its filled states, over all its element's atoms, and its marks are the means around their 10% and 90% points. Its count includes its share of the bonds, so a formally empty shell has one too.", "What a shell has below the lowest energy that is counted, as in the 2s bands of N, O and F, is left out, so its count can be short.", "Energies are from the Fermi level, and states are counted down to −12 eV, or −17 for Pb 6s. A shell may have gaps between its marks, so its centre is a mean and needn't be a level. Weight in a distant band can pull a mark far out, and the centre too.", "Densities of states are of both spins, and are converged to about 5%, except beside narrow peaks and in dips. Those at the Fermi level are averaged over about 0.1 eV, so beside a steep edge they take in its tail.", "The rest of the states lies in shells that aren't named, such as most elements' outer s, or in no orbital, as between the atoms. Most metals' empty p shells aren't projected on, so their neighbours' counts and shares take in part of that weight.", "These states are calculated without spin–orbit coupling, which would split Pb 6p."], "structure": {"cell": {"a": 3.583, "b": 11.523, "c": 9.04}, "sites": [["Zr", "4c", 0, 0.0422, 0.25], ["Zr", "8f", 0, 0.3748, 0.0385], ["Pb", "4c", 0, 0.7514, 0.25], ["O", "4a", 0, 0, 0]], "relaxed_in": "r²SCAN", "starting_structure": "a calculated one from the Open Quantum Materials Database"}, "values": {"filled_shells": {"Zr 4d": {"electrons_per_atom": 3.0, "centre_eV": -2.17, "lower_mark_eV": -6.7, "upper_mark_eV": -0.4}, "Pb 6s": {"electrons_per_atom": 1.4, "centre_eV": -9.79, "lower_mark_eV": -10.5, "upper_mark_eV": -7.4}, "Pb 6p": {"electrons_per_atom": 3.0, "centre_eV": -3.1, "lower_mark_eV": -4.6, "upper_mark_eV": -1.3}, "O 2p": {"electrons_per_atom": 4.8, "centre_eV": -7.18, "lower_mark_eV": -7.6, "upper_mark_eV": -6.1}}, "states_at_the_fermi_level_per_eV_per_atom": 0.71, "mean_states_per_eV_per_atom_in_ranges_from_the_fermi_level": {"−1.5 to 0 eV": 0.6, "−0.3 to 0 eV": 0.56, "0 to 0.3 eV": 0.81, "0 to 1.5 eV": 0.69}, "shares_at_the_fermi_level_percent": {"Zr 4d": 83, "Pb 6p": 6, "O 2p": 3, "Pb 6s": 1, "the rest": 7}, "states_at_the_fermi_level_per_eV_per_atom_of_its_element": {"Zr 4d": 0.98, "Pb 6s": 0.022, "Pb 6p": 0.22, "O 2p": 0.11}}, "ground_state": {"method": "r²SCAN", "program": "our DFT code", "energy_above_hull_meV_per_atom": 120, "magnetic_order": "none"}, "notes_on_the_results": {"notes": ["Within 1.5 eV of the Fermi level the density of states, per eV and atom and averaged over about 0.1 eV, is highest (0.84) at +0.25 eV. Within 1.5 eV of the Fermi level it is lowest (0.39) at −0.40 eV."]}, "run_times": {"this_property": ["Our DFT code, r²SCAN single point with density of states (10 atoms, 400 k-points, 2,888-point k-mesh for the density of states): 38 s on 16 vCPUs (AMD EPYC)."]}}